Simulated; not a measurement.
{"material": "amorphous SiO₂/largely crystalline HfO₂ with an oxide layer of Li, at 10.9×10¹⁴ cations/cm²", "family": "thinner and thicker dipole layers between amorphous silica and largely crystalline hafnia", "design": {"dopant": "Li", "codopant": null, "share": 50, "cations": 12}, "added_cations_1e14_per_cm2": {"Li": 10.88}, "method": "Learned potentials made this structure. NEP89 quenched the two films, and PET-MAD relaxed them, and then, with every mass set to 25 u, melted the middle of the stack at 5000 K, held it at 3200 K for 4.5 ps, cooled it to 1400 K in 9 ps and then to 100 K, and relaxed it. r²SCAN at 500 eV (PAW, Γ point, dipole correction) then relaxed it for up to 12 steps, towards 0.12 eV/Å. Atoms tagged 0 stayed where the potentials put them, and those tagged 2 moved as one body. The undoped stacks' and crystalline oxides' values were calculated beforehand in the DFT code, with the same PAW files. A threshold shift is the vacuum step of a blank, which is the same stack with a layer of HfO₂, less this stack's. The blank's layer has as many cations as this one. What HSE06 adds to the blank is taken from a blank with eight. No cell was tested for whether bonds still join the silica to the hafnia.", "check_against_measurements": "At this dose the method failed its check. With La, Al and Y, mean shifts from the blank were 0.37 V off, where predicting no shift gives 0.29, though the three came out in the measured order. From the stack with no layer, which wasn't the check's zero, they were 0.20 V off. The measured values were interpolated or scaled from other doses, and the other elements and quantities are unchecked at this one. No measured shift was compared for Li.", "limits": "There is no silicon channel, gate metal or fixed charge, and the layer was put at the interface by hand. The potentials have no explicit long-range electrostatics. PET-MAD's energies favour large dipoles more than r²SCAN's do, so it probably exaggerates differences between layers. The slab's free faces can set its gap. The melt's height is fixed by an assumed volume for each oxide, which the added thickness mostly repeats.", "note": "This is one small glass. Its step scatters from glass to glass by 0.6 to 1.2 V, depending on the layer, so only the mean of many is a prediction. A state's shares are as the DFT code divides it among the atoms, and another division would give other shares.", "zero_of_the_shifts": "The blank only adds HfO₂ to HfO₂, which should shift nothing, yet its vacuum step lies 0.41 ± 0.05 V from that of the stack with no layer, for an unknown cause. So the zero of these shifts is unsure by about that much, and those from the blank were mostly more negative than the measured ones.", "threshold_shift_of_all_cells_V": {"mean": -1.073, "standard_error": 0.085, "cells": 125, "mean_from_the_stack_with_no_layer": -0.671}, "r2SCAN": {"vacuum_step_hafnia_less_silica_eV": -0.492, "slab_gap_eV": 4.521, "highest_filled_state_shares": {"Si": 0.01, "O": 0.95, "Hf": 0.03, "Li": 0.01}, "lowest_empty_state_shares": {"Si": 0.0, "O": 0.39, "Hf": 0.6, "Li": 0.0}, "threshold_shift_V": -1.27, "largest_force_left_eV_per_angstrom": 0.093, "dopants": {"Li": {"effective_coordination_number": 3.06, "oxygen_bond_angstrom": 1.926, "share_of_its_oxygens_on_Si": 0.55, "share_of_its_oxygens_on_Hf": 0.69}}, "Si_O_Si_bridges": 41, "oxygens_on_one_Si": 15, "O_O_bonds": 0}, "structure_from_the_learned_potentials": {"cell_angstrom": [10.5, 10.5, 28.0], "elements": "Si O O Si O O O O O O O O O O Si O O O O Si O Si O Si O O O Si O O Si O Si Si O O O O O Si O O Si Si Si Si Si O O O O O O Si Si O O O Si Si Si Si O O O O O O Si Si O O O O Hf O O Hf Hf O O Hf O O O O O Hf Hf O O Hf Hf O O Hf O O O O O Hf O O O Hf Hf Hf O O Hf O O O Hf O O O O O O O O Hf O Hf Hf Hf Hf O O O O O O O O Hf Hf Hf Hf O O O Li O O Li Li Li Li Li Li Li Li Li Li O O O Li O", "tags": "100111110011010010000000101011011001100100010100000110010011110011111001221221222221111112221121211121212221121212221122112211212111221212221111111111111111111111", "positions_angstrom": [[5.284, 5.382, 10.045], [6.033, 1.217, 6.475], [3.886, 8.082, 8.791], [3.487, 2.671, 13.961], [8.72, 0.069, 12.976], [0.091, 5.459, 12.811], [0.004, 10.488, 9.89], [7.528, 2.361, 11.578], [4.447, 2.524, 8.202], [1.002, 2.716, 5.438], [5.546, 6.766, 10.843], [8.647, 4.844, 11.503], [8.086, 0.843, 8.161], [1.334, 8.015, 9.88], [3.244, 1.565, 8.731], [6.092, 9.52, 8.007], [1.683, 3.98, 11.582], [9.304, 9.105, 8.21], [6.905, 5.936, 6.204], [1.547, 9.244, 6.042], [5.449, 5.414, 8.454], [9.769, 4.477, 8.671], [0.288, 3.91, 7.571], [2.596, 6.413, 6.165], [4.472, 8.381, 12.77], [10.462, 9.365, 5.763], [7.1, 8.528, 12.097], [6.982, 0.121, 7.177], [7.096, 3.805, 13.767], [3.824, 4.751, 10.345], [2.14, 1.703, 6.053], [6.33, 4.259, 10.562], [6.447, 3.052, 15.063], [4.805, 9.402, 8.978], [7.857, 9.764, 6.109], [8.693, 3.387, 9.314], [1.609, 9.606, 11.937], [8.753, 5.523, 7.981], [1.642, 5.239, 5.567], [3.101, 3.521, 11.1], [5.622, 3.816, 6.302], [9.032, 7.354, 6.146], [8.516, 5.862, 6.417], [5.551, 8.237, 11.625], [4.952, 2.414, 6.651], [8.35, 9.507, 11.818], [9.152, 8.893, 6.575], [4.192, 6.049, 6.146], [2.104, 0.169, 5.501], [2.278, 7.878, 5.46], [9.487, 4.816, 5.556], [2.937, 2.111, 10.233], [9.697, 8.517, 11.475], [5.515, 5.344, 6.818], [2.284, 7.912, 8.542], [5.261, 9.406, 10.505], [2.138, 6.531, 7.72], [2.01, 1.713, 7.689], [9.01, 10.395, 9.157], [0.603, 9.211, 10.79], [0.038, 4.311, 11.613], [7.858, 3.666, 10.693], [3.814, 0.082, 8.569], [1.738, 9.137, 7.646], [0.061, 5.009, 10.005], [8.013, 10.201, 10.397], [5.2, 6.694, 15.46], [6.714, 8.659, 16.365], [6.748, 7.145, 15.545], [0.465, 4.179, 5.981], [3.65, 2.209, 5.704], [7.605, 7.041, 14.234], [7.379, 9.918, 22.495], [2.131, 2.907, 22.513], [7.549, 7.874, 18.368], [2.132, 9.912, 22.501], [4.575, 6.404, 22.562], [2.387, 8.456, 18.533], [6.004, 2.907, 21.021], [9.819, 2.911, 22.559], [7.379, 2.914, 22.489], [0.759, 9.912, 21.029], [9.82, 6.414, 22.553], [9.747, 2.881, 14.924], [1.525, 8.036, 16.797], [6.223, 3.009, 18.944], [6.536, 9.769, 18.807], [8.6, 2.121, 13.329], [7.423, 4.7, 18.265], [2.131, 6.414, 22.511], [4.575, 2.902, 22.557], [0.761, 2.914, 21.038], [2.1, 4.549, 18.269], [9.289, 8.456, 17.61], [10.144, 4.662, 20.743], [5.054, 9.753, 17.118], [2.168, 8.16, 20.549], [1.03, 9.96, 18.935], [8.895, 6.124, 18.693], [3.023, 1.135, 13.823], [7.416, 8.162, 20.544], [10.304, 6.762, 17.331], [10.142, 8.163, 20.737], [0.612, 4.518, 16.847], [2.17, 4.664, 20.556], [8.674, 8.162, 22.126], [3.423, 1.155, 22.134], [7.366, 1.377, 18.386], [1.236, 6.486, 18.872], [7.417, 4.67, 20.54], [2.196, 1.318, 18.453], [4.574, 9.904, 22.559], [8.873, 0.842, 17.143], [9.82, 9.912, 22.552], [8.67, 1.162, 22.123], [7.414, 1.163, 20.537], [5.899, 1.06, 17.055], [6.177, 6.328, 18.941], [10.143, 1.165, 20.739], [4.888, 1.155, 20.738], [7.446, 6.35, 16.798], [4.172, 7.934, 17.748], [4.893, 4.658, 20.746], [3.423, 8.154, 22.135], [6.597, 3.802, 16.487], [3.328, 7.324, 15.743], [8.671, 4.662, 22.126], [0.98, 5.134, 14.58], [6.005, 9.908, 21.027], [0.851, 2.857, 18.882], [3.318, 2.936, 18.065], [2.246, 6.636, 14.243], [2.167, 1.167, 20.549], [4.891, 8.156, 20.744], [7.19, 1.605, 14.8], [7.381, 6.413, 22.505], [3.812, 9.398, 15.541], [0.762, 6.413, 21.034], [6.01, 6.408, 21.032], [3.426, 4.655, 22.139], [10.125, 2.538, 16.826], [3.522, 10.288, 18.334], [8.685, 3.123, 18.17], [3.137, 5.653, 16.987], [5.932, 3.233, 12.274], [1.16, 1.17, 16.732], [10.173, 6.435, 15.405], [2.308, 0.32, 15.372], [7.757, 5.448, 13.238], [9.557, 6.56, 11.007], [10.249, 10.055, 17.506], [4.877, 6.182, 17.58], [7.687, 0.103, 15.749], [5.033, 2.826, 17.344], [9.367, 7.403, 14.111], [1.867, 0.878, 12.312], [2.641, 8.007, 12.619], [4.824, 2.84, 14.876], [10.088, 2.826, 12.11], [4.011, 3.139, 12.419], [4.149, 9.985, 13.74], [2.317, 3.635, 14.479]]}, "structure_after_r2SCAN": {"cell_angstrom": [10.5, 10.5, 28.0], "elements": "Si O O Si O O O O O O O O O O Si O O O O Si O Si O Si O O O Si O O Si O Si Si O O O O O Si O O Si Si Si Si Si O O O O O O Si Si O O O Si Si Si Si O O O O O O Si Si O O O O Hf O O Hf Hf O O Hf O O O O O Hf Hf O O Hf Hf O O Hf O O O O O Hf O O O Hf Hf Hf O O Hf O O O Hf O O O O O O O O Hf O Hf Hf Hf Hf O O O O O O O O Hf Hf Hf Hf O O O Li O O Li Li Li Li Li Li Li Li Li Li O O O Li O", "tags": "100111110011010010000000101011011001100100010100000110010011110011111001221221222221111112221121211121212221121212221122112211212111221212221111111111111111111111", "positions_angstrom": [[5.348, 5.286, 10.039], [6.033, 1.217, 6.475], [3.886, 8.082, 8.791], [3.746, 2.363, 13.87], [8.842, -0.033, 12.896], [0.069, 5.383, 12.809], [-0.032, 10.436, 9.943], [7.635, 2.249, 11.528], [4.447, 2.524, 8.202], [1.002, 2.716, 5.438], [5.704, 6.681, 10.774], [8.658, 4.806, 11.389], [8.086, 0.843, 8.161], [1.306, 7.968, 9.845], [3.244, 1.565, 8.731], [6.092, 9.52, 8.007], [1.778, 4.056, 11.694], [9.304, 9.105, 8.21], [6.905, 5.936, 6.204], [1.547, 9.244, 6.042], [5.449, 5.414, 8.454], [9.769, 4.477, 8.671], [0.288, 3.91, 7.571], [2.596, 6.413, 6.165], [4.409, 8.12, 12.656], [10.462, 9.365, 5.763], [7.036, 8.523, 12.164], [6.982, 0.121, 7.177], [7.384, 3.645, 13.72], [3.874, 4.71, 10.37], [2.14, 1.703, 6.053], [6.36, 4.112, 10.502], [6.729, 2.848, 14.99], [4.805, 9.402, 8.978], [7.857, 9.764, 6.109], [8.74, 3.336, 9.257], [1.55, 9.411, 11.972], [8.753, 5.523, 7.981], [1.642, 5.239, 5.567], [3.139, 3.487, 11.126], [5.622, 3.816, 6.302], [9.032, 7.354, 6.146], [8.516, 5.862, 6.417], [5.556, 8.12, 11.575], [4.952, 2.414, 6.651], [8.34, 9.401, 11.799], [9.152, 8.893, 6.575], [4.192, 6.049, 6.146], [2.104, 0.169, 5.501], [2.278, 7.878, 5.46], [9.487, 4.816, 5.556], [2.882, 2.11, 10.219], [9.636, 8.381, 11.386], [5.515, 5.344, 6.818], [2.284, 7.912, 8.542], [5.256, 9.344, 10.508], [2.138, 6.531, 7.72], [2.01, 1.713, 7.689], [8.986, 10.371, 9.174], [0.552, 9.111, 10.79], [0.098, 4.328, 11.547], [7.907, 3.568, 10.646], [3.814, 0.082, 8.569], [1.738, 9.137, 7.646], [0.123, 5.007, 9.967], [7.966, 10.088, 10.375], [5.577, 6.448, 15.119], [7.106, 8.39, 16.142], [7.122, 6.9, 15.33], [0.465, 4.179, 5.981], [3.65, 2.209, 5.704], [8.023, 6.853, 14.041], [7.816, 9.502, 22.322], [2.568, 2.491, 22.339], [7.921, 7.511, 18.179], [2.568, 9.496, 22.327], [5.011, 5.988, 22.388], [2.844, 8.05, 18.365], [6.44, 2.491, 20.848], [10.255, 2.495, 22.385], [7.815, 2.498, 22.315], [1.195, 9.496, 20.856], [10.257, 5.998, 22.379], [10.187, 2.739, 14.736], [1.942, 7.646, 16.642], [6.662, 2.585, 18.791], [6.939, 9.386, 18.632], [8.837, 2.012, 13.219], [7.781, 4.335, 18.119], [2.568, 5.998, 22.338], [5.011, 2.486, 22.383], [1.197, 2.497, 20.864], [2.543, 4.157, 18.076], [9.679, 8.09, 17.498], [10.58, 4.246, 20.57], [5.42, 9.392, 16.919], [2.604, 7.744, 20.376], [1.45, 9.537, 18.756], [9.27, 5.724, 18.471], [3.338, 0.818, 13.675], [7.852, 7.745, 20.371], [10.718, 6.411, 17.223], [10.579, 7.747, 20.564], [1.044, 4.135, 16.685], [2.607, 4.248, 20.383], [9.11, 7.746, 21.953], [3.86, 0.738, 21.961], [7.78, 0.957, 18.199], [1.671, 6.074, 18.714], [7.854, 4.254, 20.366], [2.571, 0.897, 18.278], [5.011, 9.488, 22.386], [9.291, 0.462, 16.944], [10.257, 9.496, 22.378], [9.107, 0.746, 21.95], [7.851, 0.747, 20.364], [6.29, 0.694, 16.894], [6.564, 5.933, 18.787], [10.579, 0.749, 20.566], [5.324, 0.739, 20.564], [7.704, 6.053, 16.608], [4.615, 7.544, 17.528], [5.329, 4.242, 20.573], [3.86, 7.738, 21.961], [6.732, 3.591, 16.412], [3.678, 6.921, 15.532], [9.107, 4.246, 21.953], [1.152, 4.672, 14.46], [6.441, 9.492, 20.853], [1.226, 2.445, 18.682], [3.708, 2.511, 17.923], [2.486, 6.173, 14.145], [2.604, 0.751, 20.376], [5.328, 7.74, 20.57], [7.61, 1.484, 14.802], [7.817, 5.997, 22.332], [4.131, 9.061, 15.394], [1.198, 5.997, 20.861], [6.446, 5.992, 20.858], [3.863, 4.239, 21.966], [10.538, 2.183, 16.659], [3.931, 9.891, 18.188], [9.041, 2.766, 17.881], [3.593, 5.271, 16.825], [6.045, 3.082, 12.296], [1.536, 0.769, 16.549], [10.468, 6.017, 15.347], [2.622, -0.073, 15.214], [7.98, 5.274, 13.131], [9.375, 6.517, 10.87], [10.667, 9.669, 17.301], [5.388, 5.776, 17.271], [8.071, -0.189, 15.524], [5.437, 2.418, 17.334], [9.807, 6.846, 13.875], [2.238, 0.562, 12.192], [2.601, 7.69, 12.58], [5.169, 2.499, 14.631], [10.173, 2.806, 11.903], [4.113, 2.977, 12.338], [4.386, 9.696, 13.653], [2.595, 3.246, 14.51]]}, "run_times": ["melt and quench of 2 cells with the learned potential PET-MAD, 64 runs (162 atoms): 2,382 to 5,534 s each on 4 vCPUs (AMD EPYC, Intel Xeon).", "r²SCAN relaxation, 125 runs (162 atoms): 84 to 815 s each on 16 vCPUs (AMD EPYC, Intel Xeon).", "HSE06 single point, 4 runs (162 atoms): 413 to 590 s each on 16 vCPUs (AMD EPYC)."]}